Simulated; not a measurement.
{"formula": "NaPu5Br12", "space_group": "C2/m", "property": "electric field gradients and quadrupole couplings", "method": {"name": "r²SCAN+rVV10", "program": "dft", "known_error": "These runs use the DFT code's usual PAW data, as the ground state did."}, "notes": ["The gradients are for atoms at rest. Vzz is the tensor's principal value of largest size. A coupling is the size of eQVzz/h, for the isotope's tabulated quadrupole moment Q (Stone, IAEA, INDC(NDS)-0833, 2021). A site's number counts its element's sites in the structure's order.", "Spin–orbit coupling is left out, which can move the gradients at and beside Pu. In our tests it moved some heavy elements' by next to nothing, and Bi's in Bi₂Se₃ by over half.", "The gradients are those of the magnetic state, whose order, uneven filling of the orbitals or slight distortion can give a site a gradient or an asymmetry that the structure's symmetry forbids. Where it makes a site's atoms differ, the largest is given. An NQR line leaves out the hyperfine field of that order, which would split it.", "The remaining notes are on the crystal's structure and ground state.", "A partly filled 5f shell has several states in r²SCAN, and a calculation can end in one that is up to 0.1 eV per atom above the lowest, with another gap and another ranking of the magnetic orders. In our tests, r²SCAN's volumes for metals with moments on plutonium ran from 6% too small to 10% too large. In our tests, r²SCAN put plutonium's dihalides, Pu₂Cl₅ and Pu₂Br₅ 50 to 150 meV per atom below mixtures of the metal and the trihalide. That is doubtful, since a study of the phase diagram of Pu and PuCl₃ found no lower chloride (Los Alamos report LADC-5728).", "The ground state's moments on plutonium are the spins alone, without the orbital moments that spin–orbit coupling brings. The real moments on plutonium, and their order, may be quite different, and in many such metals they vanish.", "DFT can miss strong correlation in the 5f bands of plutonium, so the real states at the Fermi level may be quite different.", "Without a U, r²SCAN+rVV10 can turn an insulating oxide or halide with moments into a metal.", "r²SCAN+rVV10 can give a metal moments that are too large, or that the real one lacks, and can choose the wrong order."], "caution": "Some of these results are doubtful; see the notes after them.", "structure": {"cell": {"a": 7.609, "b": 13.127, "c": 12.42, "beta": 101.76}, "sites": [["Na", "2a", 0, 0, 0], ["Pu", "2d", 0, 0.5, 0.5], ["Pu", "4g", 0, 0.3335, 0], ["Pu", "4h", 0, 0.1669, 0.5], ["Br", "4i", 0.2096, 0, 0.6297], ["Br", "4i", 0.3772, 0, 0.1282], ["Br", "8j", 0.2102, 0.3336, 0.6299], ["Br", "8j", 0.1244, 0.1675, 0.8718]], "relaxed_in": "r²SCAN+rVV10", "starting_structure": "a calculated one from the Alexandria database"}, "values": {"sites": {"Na": {"Vzz_1e21_V_per_m2": 0.19, "asymmetry": 0.05, "isotope": "23Na", "quadrupole_coupling_size_MHz": 0.479, "highest_NQR_line_MHz": 0.24}, "Pu1": {"Vzz_1e21_V_per_m2": null}, "Pu2": {"Vzz_1e21_V_per_m2": null}, "Pu3": {"Vzz_1e21_V_per_m2": null}, "Br1": {"Vzz_1e21_V_per_m2": -2.24, "asymmetry": 0.21, "Vzz_axis": "at 58° to its shortest bond (to Pu)", "isotope": "79Br", "quadrupole_coupling_size_MHz": 16.7, "highest_NQR_line_MHz": 8.44}, "Br2": {"Vzz_1e21_V_per_m2": -4.01, "asymmetry": 0.36, "Vzz_axis": "at 85° to its shortest bond (to Pu)", "isotope": "79Br", "quadrupole_coupling_size_MHz": 29.9, "highest_NQR_line_MHz": 15.3}, "Br3": {"Vzz_1e21_V_per_m2": -2.19, "asymmetry": 0.12, "Vzz_axis": "at 57° to its shortest bond (to Pu)", "isotope": "79Br", "quadrupole_coupling_size_MHz": 16.4, "highest_NQR_line_MHz": 8.21}, "Br4": {"Vzz_1e21_V_per_m2": -3.48, "asymmetry": 0.48, "Vzz_axis": "at 84° to its shortest bond (to Pu)", "isotope": "79Br", "quadrupole_coupling_size_MHz": 26.0, "highest_NQR_line_MHz": 13.5}}}, "ground_state": {"method": "r²SCAN+rVV10", "program": "dft", "energy_above_hull_meV_per_atom": 37, "magnetic_order": "ferromagnetic", "kind_of_order_is_decided_in_this_method": false}, "notes_on_the_results": {"notes": ["In 10²¹ V/m², Vzz comes out as +13.5 (asymmetry 0.17) at Pu1, +11.9 (asymmetry 0.39) at Pu2 and +13.3 (asymmetry 0.07) at Pu3. That isn't given as a value, since the f shell may be partly filled, and this calculation can't be relied on for which of its orbitals are filled.", "At Na, a coarser mesh of k-points may change the gradient by up to a quarter, or by 0.04 × 10²¹ V/m² where it is small.", "The remaining notes are on the crystal's structure and ground state.", "The magnetic order is undecided, since the states that were compared may fill their orbitals differently."]}, "run_times": {"this_property": ["r²SCAN+rVV10 single point with electric field gradients (18 atoms, 336 k-points, spin-polarised): 2.6 min on 16 vCPUs (Intel Xeon).", "r²SCAN+rVV10 single point with electric field gradients on a coarser k-mesh as a check (18 atoms, 168 k-points, spin-polarised): 3.5 min on 16 vCPUs (Intel Xeon).", "Together these used 97 vCPU-minutes."]}}